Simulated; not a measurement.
{"formula": "Ba2ScSnTe5", "space_group": "Cmc2_1", "property": "electric field gradients and quadrupole couplings", "method": {"name": "r²SCAN+rVV10", "program": "dft", "known_error": "In our tests on 74 crystals, 83 quadrupole couplings of various elements lay typically 10% from the measured ones, and within 25% four times in five, though small ones can be far off."}, "notes": ["The gradients are for atoms at rest. Vzz is the tensor's principal value of largest size. A coupling is the size of eQVzz/h, for the isotope's tabulated quadrupole moment Q (Stone, IAEA, INDC(NDS)-0833, 2021). A site's number counts its element's sites in the structure's order.", "Spin–orbit coupling is left out, which can move the gradients at and beside Sn and Te. In our tests it moved some heavy elements' by next to nothing, and Bi's in Bi₂Se₃ by over half."], "caution": "Some of these results are doubtful; see the notes after them.", "structure": {"cell": {"a": 4.539, "b": 19.645, "c": 14.236}, "sites": [["Ba", "4a", 0, 0.1156, 0], ["Ba", "4a", 0, 0.1393, 0.3701], ["Sc", "4a", 0, 0.2092, 0.661], ["Sn", "4a", 0, 0.4568, 0.2417], ["Te", "4a", 0, 0.0543, 0.6155], ["Te", "4a", 0, 0.2875, 0.0292], ["Te", "4a", 0, 0.3153, 0.305], ["Te", "4a", 0, 0.3548, 0.683], ["Te", "4a", 0, 0.4892, 0.9281]], "relaxed_in": "r²SCAN+rVV10", "starting_structure": "a calculated one from the Alexandria database"}, "values": {"sites": {"Ba1": {"Vzz_1e21_V_per_m2": -6.29, "asymmetry": 0.44, "isotope": "137Ba", "quadrupole_coupling_size_MHz": 35.9, "highest_NQR_line_MHz": 18.5}, "Ba2": {"Vzz_1e21_V_per_m2": 3.77, "asymmetry": 0.7, "isotope": "137Ba", "quadrupole_coupling_size_MHz": 21.5, "highest_NQR_line_MHz": 11.6}, "Sc": {"Vzz_1e21_V_per_m2": 0.99, "asymmetry": 0.64, "Vzz_axis": "at 81° to its shortest bond (to Te)", "isotope": "45Sc", "quadrupole_coupling_size_MHz": 5.26, "highest_NQR_line_MHz": 1.08}, "Sn": {"Vzz_1e21_V_per_m2": 10.0, "asymmetry": 0.87}, "Te1": {"Vzz_1e21_V_per_m2": -32.1, "asymmetry": 0.53}, "Te2": {"Vzz_1e21_V_per_m2": -12.0, "asymmetry": 0.76}, "Te3": {"Vzz_1e21_V_per_m2": 18.4, "asymmetry": 0.47}, "Te4": {"Vzz_1e21_V_per_m2": -7.42, "asymmetry": 0.91}, "Te5": {"Vzz_1e21_V_per_m2": 45.5, "asymmetry": 0.16}}}, "ground_state": {"method": "r²SCAN+rVV10", "program": "dft", "energy_above_hull_meV_per_atom": 54, "magnetic_order": "none"}, "notes_on_the_results": {"notes": ["At Ba1, Ba2, Sn, Te1, Te2, Te3, Te4 and Te5, a coarser mesh of k-points may change the gradient by up to a quarter, or by 0.04 × 10²¹ V/m² where it is small.", "Where the asymmetry is near 1, Vzz's sign and axis say little.", "The remaining notes are on the crystal's structure and ground state.", "Spin–orbit coupling takes the ground state's density of states at the Fermi level from 0.29 to 0.20 per eV per atom."]}, "run_times": {"this_property": ["r²SCAN+rVV10 single point with electric field gradients, 2 runs (18 atoms): 72 s (180 k-points) and 1.9 min (432 k-points) on 16 vCPUs (Intel Xeon)."]}}